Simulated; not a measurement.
{"formula": "AgPdO(AsO4)", "space_group": "C2/c", "property": "electric field gradients and quadrupole couplings", "method": {"name": "r²SCAN", "program": "dft", "known_error": "In our tests on 74 crystals, 83 quadrupole couplings of various elements lay typically 10% from the measured ones, and within 25% four times in five, though small ones can be far off."}, "notes": ["The gradients are for atoms at rest. Vzz is the tensor's principal value of largest size. A coupling is the size of eQVzz/h, for the isotope's tabulated quadrupole moment Q (Stone, IAEA, INDC(NDS)-0833, 2021). A site's number counts its element's sites in the structure's order.", "The remaining notes are on the crystal's structure and ground state.", "r²SCAN puts Cu's and Ag's filled d levels too high, so such a compound's gap is typically 0.8 to 1.5 eV too narrow, and can close."], "caution": "Some of these results are doubtful; see the notes after them.", "structure": {"cell": {"a": 6.736, "b": 8.865, "c": 7.257, "beta": 114.92}, "sites": [["Ag", "4e", 0, 0.332, 0.25], ["Pd", "4a", 0, 0, 0], ["As", "4e", 0, 0.6883, 0.25], ["O", "4e", 0, 0.0897, 0.25], ["O", "8f", 0.1193, 0.2027, 0.6297], ["O", "8f", 0.1852, 0.43, 0.9244]], "relaxed_in": "r²SCAN", "starting_structure": "a calculated one from the Alexandria database"}, "values": {"sites": {"Ag": {"Vzz_1e21_V_per_m2": 7.8, "asymmetry": 0.25}, "Pd": {"Vzz_1e21_V_per_m2": null}, "As": {"Vzz_1e21_V_per_m2": 1.3, "asymmetry": 0.76, "Vzz_axis": "at 42° to its shortest bond (to O)", "isotope": "75As", "quadrupole_coupling_size_MHz": 9.74, "highest_NQR_line_MHz": 5.32}, "O1": {"Vzz_1e21_V_per_m2": -17.5, "asymmetry": 0.45, "isotope": "17O", "quadrupole_coupling_size_MHz": 10.8, "highest_NQR_line_MHz": 3.13}, "O2": {"Vzz_1e21_V_per_m2": 12.8, "asymmetry": 0.91, "isotope": "17O", "quadrupole_coupling_size_MHz": 7.91, "highest_NQR_line_MHz": 2.12}, "O3": {"Vzz_1e21_V_per_m2": 14.8, "asymmetry": 0.5, "isotope": "17O", "quadrupole_coupling_size_MHz": 9.15, "highest_NQR_line_MHz": 2.63}}}, "ground_state": {"method": "r²SCAN", "program": "dft", "energy_above_hull_meV_per_atom": 58, "magnetic_order": "none"}, "notes_on_the_results": {"notes": ["In 10²¹ V/m², Vzz comes out as −13.6 (asymmetry 0.27) at Pd. That isn't given as a value, since it's what is left of large parts that cancel, on which our codes have disagreed.", "By Löwdin's projections, As's p orbital along the axis of Vzz holds 0.66 electrons, and the two across it 0.67 each on average. These counts move charge from anions to cations, so they compare only between sites with like neighbours, and to about 0.03 electron. In our tests an imbalance of under 0.2 electron followed the gradient poorly.", "At Ag, O1, O2 and O3, a coarser mesh of k-points may change the gradient by up to a quarter, or by 0.04 × 10²¹ V/m² where it is small.", "Where the asymmetry is near 1, Vzz's sign and axis say little."]}, "run_times": {"this_property": ["r²SCAN single point with electric field gradients, 2 runs (16 atoms): 14 s (504 k-points) and 28 s (1,152 k-points) on 16 vCPUs (AMD EPYC).", "r²SCAN single point (16 atoms, 504 k-points): 21 s on 16 vCPUs (AMD EPYC).", "Together these used 17 vCPU-minutes."]}}